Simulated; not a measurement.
{"formula": "SrGa12O19", "space_group": "P6_3/mmc", "property": "orbital make-up of the electronic states", "method": {"name": "r²SCAN, with Löwdin's projections of the states", "program": "our DFT code", "known_error": "In our tests on 61 crystals, our DFT code and VASP agreed within 0.05 eV on a centre and 1 point on a share nine times in ten, but another choice of orbitals often changes a share by 10 to 60% of itself, and typically moves a centre by 0.1 eV, or by 0.3 for an early metal's d and 0.7 for a metal's p."}, "notes": ["Our DFT code projects the states on free atoms' orbitals, made orthogonal by Löwdin's method, and our own script averages over energy, so counts and shares are approximate.", "A shell's centre is the mean energy of the middle 80% of its filled states, over all its element's atoms, and its marks are the means around their 10% and 90% points. Its count includes its share of the bonds, so a formally empty shell has one too.", "What a shell has below the lowest energy that is counted, as in the 2s bands of N, O and F, is left out, so its count can be short.", "Energies are from the valence-band top, and states are counted down to −12 eV, or −17 for Ga 4s. A shell may have gaps between its marks, so its centre is a mean and needn't be a level. Weight in a distant band can pull a mark far out, and the centre too.", "The shares of the highest filled and the lowest empty state are means over any states that are degenerate with them. Those within 0.3 eV can differ, since a flatter band nearby can outweigh that state.", "The rest of the states lies in shells that aren't named, such as most elements' outer s, or in no orbital, as between the atoms. At the lowest empty state it is so large that the named shells are a poor description. Most metals' empty p shells aren't projected on, so their neighbours' counts and shares take in part of that weight.", "The empty d shell of Sr is projected on for the shares, and not for the counts.", "The d shell of Sr is wide enough to take in part of the neighbours' states, so its weight in the filled states can be too high.", "The remaining notes are on the crystal's structure and ground state.", "The gap in r²SCAN is typically 20 to 30% too narrow, by our tests."], "values": {"filled_shells": {"Ga 4s": {"electrons_per_atom": 0.5, "centre_eV": -5.87, "lower_mark_eV": -7.6, "upper_mark_eV": -3.6}, "Ga 4p": {"electrons_per_atom": 0.7, "centre_eV": -3.73, "lower_mark_eV": -5.8, "upper_mark_eV": -1.8}, "O 2p": {"electrons_per_atom": 5.0, "centre_eV": -2.59, "lower_mark_eV": -5.8, "upper_mark_eV": -0.6}}, "shares_within_0.3_eV_of_the_valence_band_top_percent": {"O 2p": 95, "Sr 4d": 1, "Ga 4p": 1, "the rest": 2}, "shares_within_0.3_eV_of_the_conduction_band_bottom_percent": {"Ga 4s": 50, "O 2p": 9, "Ga 4p": 4, "the rest": 37}, "shares_of_the_highest_filled_state_percent": {"O 2p": 98, "the rest": 1}, "shares_of_the_lowest_empty_state_percent": {"Ga 4s": 54, "O 2p": 4, "Ga 4p": 2, "the rest": 40}}, "structure": {"cell": {"a": 5.799, "c": 22.78}, "sites": [["Sr", "2c", "1/3", "2/3", 0.25], ["Ga", "2a", 0, 0, 0], ["Ga", "2b", 0, 0, 0.25], ["Ga", "4f", "1/3", "2/3", 0.5273], ["Ga", "4f", "1/3", "2/3", 0.69], ["Ga", "12k", 0.1681, 0.3362, 0.1095], ["O", "4e", 0, 0, 0.1501], ["O", "4f", "1/3", "2/3", 0.0553], ["O", "6h", 0.8177, 0.6354, 0.25], ["O", "12k", 0.1554, 0.3108, 0.5526], ["O", "12k", 0.4955, 0.991, 0.1502]], "relaxed_in": "r²SCAN", "starting_structure": "a calculated one from the Materials Cloud three-dimensional crystals database, as copied in the data set Massive Atomic Diversity"}, "ground_state": {"method": "r²SCAN", "program": "our DFT code", "energy_above_hull_meV_per_atom": 0, "magnetic_order": "none"}, "run_times": {"this_property": ["Our DFT code, r²SCAN single point with density of states, 2 runs (64 atoms, 75 k-points, 363-point k-mesh for the density of states): 79 to 92 s each on 16 vCPUs (AMD EPYC).", "Of these, the runs added for the analysis of the shells (methods run: r²SCAN) used 21 vCPU-minutes.", "Of these, the runs added for the analysis of the band edges (methods run: r²SCAN) used 25 vCPU-minutes.", "A calculation may also rest on runs that weren't added for it."]}}